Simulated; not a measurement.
{"formula": "CePd3Ga8", "space_group": "R-3m", "property": "magnetic ground state among collinear orders", "method": {"name": "r²SCAN", "program": "dft", "known_error": "On compounds of Ce, Yb and the actinides in our tests, it told rightly whether a magnet has a net moment or is an antiferromagnet in 29 of 41, and gave moments to 30 of 43 that have no magnetic order. Its competing phases and elements may have used any of our builds. Put on one zero, their energies agreed within 0.13 meV per atom in nine of ten, but about one magnetic run in fifty ended in another state."}, "notes": ["The moments are spins alone, and a site's is that within a sphere whose radius is about 0.4 of its atom's shortest bond.", "The polarisation is averaged over about 0.1 eV.", "r²SCAN leaves the 4f electron of trivalent Ce at the Fermi level, which can make an insulator a metal. A partly filled 4f shell has several states in r²SCAN, and a calculation can end in one that is up to 0.1 eV per atom above the lowest.", "r²SCAN can give a metal moments that are too large, or that the real one lacks, and can choose the wrong order.", "The moment on Ce is the spin alone, without the orbital moment, which opposes the spin and is usually larger."], "caution": "Some of these results are doubtful; see the notes after them.", "values": {"magnetic_order": "ferromagnetic", "kind_of_order_is_decided_in_this_method": false, "net_moment_μB_per_formula_unit": 1.01, "magnetisation_T": 0.058, "site_moments_μB": {"Ce": 0.95}, "spin_polarisation_at_fermi_level_percent": 18, "list_of_orders": [{"order": "spins opposed in half of the Ce–Ce pairs at 5.99 Å", "energy_meV_per_magnetic_atom": -0.4}, {"order": "parallel spins", "energy_meV_per_magnetic_atom": 0}, {"order": "spins opposed in 2/3 of the Ce–Ce pairs at 5.99 Å", "energy_meV_per_magnetic_atom": 1.3}, {"order": "no moments", "energy_meV_per_magnetic_atom": 281}]}, "structure": {"cell": {"a": 11.986, "c": 14.635}, "sites": [["Ce", "9d", 0.5, 0, 0.5], ["Pd", "3b", 0, 0, 0.5], ["Pd", "6c", 0, 0, 0.1612], ["Pd", "18f", 0.3377, 0, 0], ["Ga", "18g", 0.2384, 0, 0.5], ["Ga", "18h", 0.0828, 0.9172, 0.6499], ["Ga", "18h", 0.1016, 0.8984, 0.0588], ["Ga", "18h", 0.1151, 0.8849, 0.2413]], "relaxed_in": "r²SCAN", "starting_structure": "a measured one from the Crystallography Open Database"}, "ground_state": {"method": "r²SCAN", "program": "dft", "energy_above_hull_meV_per_atom": 8}, "notes_on_the_results": {"notes": ["By their coarse meshes of k-points, the list's energies can be several meV off.", "The magnetic order is undecided, since the lowest states are too close to rank with confidence. One of them has opposed spins and no net moment, and the values are for another.", "This is the lowest state found from five collinear starts. The list's distances and energies, per Ce, are from rougher runs with fewer k-points, on the structure relaxed from parallel spins. With the full k-points, and relaxed only where that promised a gain, the best other state lies 0.2 meV per Ce higher."]}}